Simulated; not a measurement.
{"guest": "H", "face": "Ru(10-11)", "about": "H on the face and between the atoms under it. That bears on whether it gathers at the face of a growing film of Ru, or is buried in it. The face was cut from the crystal with a = 2.71, c = 4.28 Å.", "coverage": "7 H atoms in the cell, or 10.6 on each nm². One goes under the face while the others stay on their sites.", "method": "Plane-wave PAW DFT in VASP 6.6.1, with its usual datasets at 450 eV. rev-vdW-DF2 made the structures, from the proposals of the learned potential PET-MAD. RPBE, BEEF-vdW and r²SCAN+rVV10 are single points on those, with all lengths scaled to each one's own lattice. The face is an ideal one, in a small cell with no other defect, and energies are electronic unless they say otherwise. The slab is Ru60, 10.5 Å thick with its lowest 20 atoms held, in a cell of 0.66 nm² by 24.1 Å. Its k-mesh is 3×3 for structures and 4×4 shifted for energies, which are extrapolated from a Gaussian smearing of 0.2 eV, and have a dipole correction. The slab's runs have no spin, and each state was tested for a magnet from one start in rev-vdW-DF2. Against rev-vdW-DF2's, lengths are +0.9% in RPBE, +0.8% in BEEF-vdW, -0.3% in r²SCAN+rVV10. A depth is measured from the surface that a ball of radius 4 Å traces as it rolls over the film's nuclei. An atom is on the face where that is negative, shallow down to 2.15 Å, and deep from there to 4.3 Å.", "search": "PET-MAD relaxed 64 layers on the lone atom's sites, and DFT 3 of them. The layer is the lowest whose atoms all stay apart and on the face. The atom that goes under is PET-MAD's most weakly bound, among those whose removal moves no other by over 0.9 Å, if there are any. PET-MAD relaxed 480 starts of that atom, on the face and under it, and found 94 minima that leave the other atoms on their sites. DFT relaxed the lowest few of each zone, and also started in up to three shallow holes where PET-MAD has no minimum. A zone's state is the lowest that ended there. Any structure in which whole planes of the film had slid was set aside, even if lower, since these values are for the unfaulted film. PET-MAD then tried 96 bands between near minima, and 48 pushes of the atom. A top is the highest saddle that DFT converged on the lowest route that was found between two states, and was followed down on both sides. A route may begin at any site on the face whose depth is less than −0.8 Å, since moves along the face are taken to be easier. A lower state or route may exist, and a hop this near the face needn't have the bulk's barrier.", "known_errors": ["Our check against measurements, mostly quoted ones, had only lone atoms in pure metals, with no halogen and only two on a lattice site. It added the interstitials' zero-point energies. For the deepest H's energy against the enthalpy of solution in the bulk, in 14 cases (H), rev-vdW-DF2 was off by a mean 0.11 eV (24% of their mean size), and by 21% in the changes between them, which met our mark. The first figure is 42% in RPBE, 52% in BEEF-vdW and 23% in r²SCAN+rVV10. For the face's state against the deepest, beside the enthalpy of segregation, in 15 cases (C, S, Si and H), rev-vdW-DF2 was off by a mean 0.29 eV (23% of their mean size), and by 56% in the changes between them, which missed our mark. The first figure is 25% in RPBE, 25% in BEEF-vdW and 30% in r²SCAN+rVV10. Those on a lattice site were off by 0.70 eV (50%) and 0.75 eV (79%), against measurements that we had marked beforehand as weak.", "For the barriers against measured ones, most of which are of diffusion in the bulk and were set beside the inner hop's, in 15 cases (C, H, N and O), rev-vdW-DF2 was off by a mean 0.24 eV (18% of their mean size), and by 34% in the changes between them, which missed our mark. The first figure is 17% in RPBE, 19% in BEEF-vdW and 19% in r²SCAN+rVV10.", "In random samples, the differences between a case's states and tops moved by a mean 0.01 eV (1% of their mean size) and at most 0.10 eV, in 174 cases, with two more k-points each way in rev-vdW-DF2. Lone atoms' formation energies then moved by a mean 0.01 eV (1% of their mean size) and at most 0.14 eV, in 171 cases. The Bader charges' grid wasn't tested.", "Our DFT code, a second code with its own datasets, differed on the energies between states and tops by a mean 0.02 eV (1% of their mean size) and at most 0.14 eV, in 122 cases, and in r²SCAN+rVV10 by a mean 0.02 eV (1% of their mean size) and at most 0.15 eV, in 122 cases. It didn't repeat the formation energies.", "On lattice sites, a larger slab moved those differences in rev-vdW-DF2 by a mean 0.11 eV (13% of their mean size) and at most 0.53 eV, in 18 cases, and the formation energies by a mean 0.09 eV (5% of their mean size) and at most 0.59 eV, in 20 cases.", "Between the atoms, a larger slab moved those differences in rev-vdW-DF2 by a mean 0.08 eV (4% of their mean size) and at most 0.37 eV, in 9 cases, and the formation energies by a mean 0.05 eV (4% of their mean size) and at most 0.20 eV, in 9 cases.", "With three times the starts, on the same potential, 1 of 119 states and 1 of 15 tops were new or over 0.05 eV lower."], "states": {"on the face": {"mean_formation_energy_eV": {"from": "½ H2, in the gas", "rev-vdW-DF2": -0.6, "RPBE": -0.46, "BEEF-vdW": -0.4, "r²SCAN+rVV10": -0.7, "range": "0.30 eV, 56% of their mean size", "signs": "agree"}, "in_rev-vdW-DF2": {"depth_Å": -1.43, "height_over_the_clean_face's_outermost_atoms_Å": 0.94, "nearest_neighbours_Å": {"Ru": [1.88, 1.9, 1.92]}, "nearest_other_guest_Å": 2.74, "bader_charge_e": -0.21, "largest_move_of_a_film_atom_Å": 0.04, "strain_energy_of_the_film_without_its_guests_on_the_structures_mesh_eV": 0.08, "wavenumbers_cm-1": "651 782 1185", "it_and_its_neighbours_Å": "H 0.00 0.00 0.94; Ru 0.77 -1.21 -0.27; Ru -1.42 0.37 -0.26; Ru 0.99 1.37 0.03; H 1.10 -3.03 0.54; H 2.89 1.69 0.54; H -2.23 1.60 0.94; H 3.76 -1.69 1.01; H 0.65 3.25 0.53; H -2.37 -3.29 1.01"}}, "shallow": {"energy_over_that_on_the_face_eV": {"rev-vdW-DF2": 1.05, "RPBE": 0.99, "BEEF-vdW": 0.98, "r²SCAN+rVV10": 1.08, "range": "0.10 eV, 10% of their mean size", "signs": "agree"}, "in_rev-vdW-DF2": {"depth_Å": 0.63, "height_over_the_clean_face's_outermost_atoms_Å": -0.95, "nearest_neighbours_Å": {"Ru": [1.83, 1.84, 1.87, 1.98, 2.02, 2.02]}, "nearest_other_guest_Å": 2.42, "bader_charge_e": -0.16, "largest_move_of_a_film_atom_Å": 0.11, "strain_energy_of_the_film_without_its_guests_on_the_structures_mesh_eV": 0.3, "wavenumbers_cm-1": "885 970 1049", "it_and_its_neighbours_Å": "H 0.00 0.00 -0.95; Ru -0.79 1.31 0.06; Ru 1.47 -0.36 0.09; Ru -0.99 -1.41 -0.22; Ru 0.98 1.37 -2.00; Ru -1.48 0.32 -2.29; Ru 0.77 -1.29 -2.30; H 1.06 1.51 0.61; H -2.78 -1.64 0.56; H 0.45 -1.72 0.96; H 3.74 2.90 1.02; H 3.29 -0.16 0.62; H -2.40 1.32 1.04"}}, "deep": {"energy_over_that_on_the_face_eV": {"rev-vdW-DF2": 0.93, "RPBE": 0.87, "BEEF-vdW": 0.87, "r²SCAN+rVV10": 0.95, "range": "0.08 eV, 9% of their mean size", "signs": "agree"}, "in_rev-vdW-DF2": {"depth_Å": 3.73, "height_over_the_clean_face's_outermost_atoms_Å": -4.18, "nearest_neighbours_Å": {"Ru": [1.93, 1.93, 1.93, 1.94, 1.94, 1.96]}, "nearest_other_guest_Å": 5.16, "bader_charge_e": -0.18, "largest_move_of_a_film_atom_Å": 0.06, "strain_energy_of_the_film_without_its_guests_on_the_structures_mesh_eV": 0.17, "wavenumbers_cm-1": "838 954 985", "it_and_its_neighbours_Å": "H 0.00 0.00 -4.18; Ru -1.90 -0.27 -4.01; Ru 0.34 -1.89 -4.00; Ru 1.91 0.28 -4.37; Ru -0.34 1.90 -4.37; Ru -0.11 -0.15 -6.11; Ru 0.10 0.14 -2.23; H 0.44 2.97 0.56; H -3.47 -0.23 0.56; H -0.21 -0.31 0.97; H -2.61 -3.60 1.03; H 2.64 1.35 0.55; H -3.05 2.71 1.03"}}}, "barriers": {"rates": "By transition-state theory for one atom, at kT/h over the highest in free energy of the top and the two states, with no tunnelling or count of equivalent paths. Only that atom vibrates, harmonically and as in rev-vdW-DF2, with modes under 50 cm⁻¹ raised to that. At a top it has the two modes across its own motion.", "°C": [200, 300, 400], "from the face to the shallow state": {"route": "PET-MAD's route has 3 saddles, of which DFT tried the highest 3. DFT tried the tops of 3 routes.", "inward": {"barrier_eV": {"rev-vdW-DF2": 1.28, "RPBE": 1.23, "BEEF-vdW": 1.23, "r²SCAN+rVV10": 1.32, "range": "0.09 eV, 7% of their mean size"}, "rev-vdW-DF2_zero_point_change_to_the_top_eV": 0.06, "rev-vdW-DF2_prefactor_at_300_°C_per_s": "8.0e+12", "log10_rate_constant_per_s": {"rev-vdW-DF2": [-1.4, 1.1, 2.9], "RPBE": [-0.9, 1.6, 3.3], "BEEF-vdW": [-0.8, 1.6, 3.3], "r²SCAN+rVV10": [-1.9, 0.7, 2.6], "range": [1.1, 0.9, 0.7]}}, "outward": {"barrier_eV": {"rev-vdW-DF2": 0.23, "RPBE": 0.24, "BEEF-vdW": 0.24, "r²SCAN+rVV10": 0.24, "range": "0.01 eV, 4% of their mean size"}, "rev-vdW-DF2_zero_point_change_to_the_top_eV": 0.04, "rev-vdW-DF2_prefactor_at_300_°C_per_s": "9.2e+12", "log10_rate_constant_per_s": {"rev-vdW-DF2": [10.0, 10.6, 10.9], "RPBE": [9.9, 10.5, 10.9], "BEEF-vdW": [9.9, 10.4, 10.8], "r²SCAN+rVV10": [9.9, 10.5, 10.9], "range": [0.1, 0.2, 0.1]}}, "top_in_rev-vdW-DF2": {"depth_Å": -0.16, "height_over_the_clean_face's_outermost_atoms_Å": -0.19, "nearest_neighbours_Å": {"Ru": [1.66, 1.69, 1.69]}, "nearest_other_guest_Å": 2.12, "bader_charge_e": -0.22, "largest_move_of_a_film_atom_Å": 0.23, "strain_energy_of_the_film_without_its_guests_on_the_structures_mesh_eV": 0.46, "wavenumbers_cm-1": "1673 1915", "it_and_its_neighbours_Å": "H 0.00 0.00 -0.19; Ru -0.73 1.46 0.10; Ru -0.92 -1.41 -0.25; Ru 1.64 -0.33 0.09; H 1.22 1.55 0.58; H -2.67 -1.60 0.58; H 0.55 -1.76 0.94; H 3.84 2.93 1.03; H 3.46 -0.04 0.60; H -1.10 3.27 0.66"}, "minima_on_its_two_sides_in_rev-vdW-DF2": {"outer": {"is": "with a further guest on another site", "depth_Å": -1.41, "eV_against_the_top_on_the_structures_mesh": -1.14}, "inner": {"is": "with a further guest on another site", "depth_Å": 0.63, "eV_against_the_top_on_the_structures_mesh": -0.23}}}, "from the shallow state to the deep state": {"route": "PET-MAD had no route, so DFT searched from the straight line between the two states.", "inward": {"barrier_eV": {"rev-vdW-DF2": 0.69, "RPBE": 0.67, "BEEF-vdW": 0.68, "r²SCAN+rVV10": 0.72, "range": "0.05 eV, 7% of their mean size"}, "rev-vdW-DF2_zero_point_change_to_the_top_eV": 0.04, "rev-vdW-DF2_prefactor_at_300_°C_per_s": "9.2e+12", "log10_rate_constant_per_s": {"rev-vdW-DF2": [5.1, 6.5, 7.5], "RPBE": [5.4, 6.7, 7.7], "BEEF-vdW": [5.3, 6.6, 7.6], "r²SCAN+rVV10": [4.8, 6.2, 7.3], "range": [0.6, 0.5, 0.4]}}, "outward": {"barrier_eV": {"rev-vdW-DF2": 0.81, "RPBE": 0.78, "BEEF-vdW": 0.79, "r²SCAN+rVV10": 0.85, "range": "0.07 eV, 9% of their mean size"}, "rev-vdW-DF2_zero_point_change_to_the_top_eV": 0.05, "rev-vdW-DF2_prefactor_at_300_°C_per_s": "8.9e+12", "log10_rate_constant_per_s": {"rev-vdW-DF2": [3.7, 5.4, 6.5], "RPBE": [4.0, 5.6, 6.7], "BEEF-vdW": [4.0, 5.6, 6.7], "r²SCAN+rVV10": [3.3, 5.0, 6.2], "range": [0.7, 0.6, 0.5]}}, "top_in_rev-vdW-DF2": {"depth_Å": 1.79, "height_over_the_clean_face's_outermost_atoms_Å": -2.12, "nearest_neighbours_Å": {"Ru": [1.66, 1.66, 1.68]}, "nearest_other_guest_Å": 3.23, "bader_charge_e": -0.19, "largest_move_of_a_film_atom_Å": 0.13, "strain_energy_of_the_film_without_its_guests_on_the_structures_mesh_eV": 0.49, "wavenumbers_cm-1": "1751 1838", "it_and_its_neighbours_Å": "H 0.00 0.00 -2.12; Ru 0.75 -1.47 -2.28; Ru -1.64 0.23 -2.28; Ru 0.97 1.36 -1.96; H 1.03 1.47 0.56; H -2.86 -1.70 0.55; H 0.37 -1.79 0.96; H 3.70 2.83 1.04; H 3.21 -0.16 0.57; H -2.43 1.22 1.03"}, "minima_on_its_two_sides_in_rev-vdW-DF2": {"outer": {"is": "shallow", "depth_Å": 0.64, "eV_against_the_top_on_the_structures_mesh": -0.69}, "inner": {"is": "deep", "depth_Å": 2.47, "eV_against_the_top_on_the_structures_mesh": -0.29}}}}, "run_times": ["rev-vdW-DF2 single points on a crystal at several volumes in VASP (2 atoms): 370 s on 16 vCPUs (AMD EPYC).", "RPBE single points on a crystal at several volumes in VASP (2 atoms): 45 s on 16 vCPUs (AMD EPYC).", "BEEF-vdW single points on a crystal at several volumes in VASP (2 atoms): 384 s on 16 vCPUs (AMD EPYC).", "r²SCAN+rVV10 single points on a crystal at several volumes in VASP (2 atoms): 132 s on 16 vCPUs (AMD EPYC).", "a search with the learned potential PET-MAD, 8 runs (60 to 67 atoms): 15 to 3,901 s each on 16 vCPUs (AMD EPYC, Intel Xeon).", "rev-vdW-DF2 relaxation of a slab in VASP, with the learned potential PET-MAD choosing the steps, 23 runs (60 to 67 atoms): 1,139 to 5,731 s each on 16 vCPUs (AMD EPYC, Intel Xeon).", "rev-vdW-DF2 single point on a slab in VASP, with Bader's charges by critic2, 10 runs (60 to 67 atoms): 942 to 1,782 s each on 16 vCPUs (AMD EPYC, Intel Xeon).", "RPBE, BEEF-vdW and r²SCAN+rVV10 single points on a slab in VASP, 6 runs (60 to 67 atoms): 3,989 to 8,537 s each on 16 vCPUs (AMD EPYC, Intel Xeon).", "rev-vdW-DF2 test for spin in VASP (60 atoms): 2,128 s on 16 vCPUs (Intel Xeon).", "rev-vdW-DF2 test for spin, force constants of a guest, and single point without it in VASP, 5 runs (67 atoms): 4,049 to 7,559 s each on 16 vCPUs (AMD EPYC).", "rev-vdW-DF2 search for a saddle in VASP, with the learned potential PET-MAD choosing the steps, 5 runs (67 atoms): 2,871 to 5,779 s each on 16 vCPUs (AMD EPYC, Intel Xeon).", "rev-vdW-DF2 relaxations from a saddle's two sides in VASP, with the learned potential PET-MAD choosing the steps (67 atoms): 6,308 s on 16 vCPUs (AMD EPYC).", "rev-vdW-DF2 band between two minima in VASP, with the learned potential PET-MAD choosing the steps, 2 runs (67 atoms): 24,316 to 28,442 s each on 32 vCPUs (AMD EPYC, Intel Xeon).", "rev-vdW-DF2 relaxation of a molecule, and its single points in four functionals, in VASP (2 atoms): 132 s on 16 vCPUs (AMD EPYC)."]}